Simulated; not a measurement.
{"formula": "Ba2ThZrS6", "space_group": "P2_1/c", "property": "relaxed structure and formation energy", "method": {"name": "r²SCAN+rVV10", "program": "our DFT code"}, "notes": ["A learned potential took the relaxation's first steps, and DFT finished it. No distortion of lower symmetry was looked for, except any that an order of spins or orbitals brings, so the crystal may be unstable against one.", "The values with spin–orbit coupling rest on a further run, with no atom moved. All the others leave it out. In our tests on ThN and ThTe, the coupling raised the formation energy by 0.01 eV per atom in our DFT code, but by 0.06 and 0.03 in VASP.", "The hull is built from a list of measured and predicted phases of these elements, in the same method. Most of those were relaxed by a learned potential and then loosely by DFT, which in a few left the potential's cell as it was.", "In our tests the cohesive energies of 22 transition metals missed by 0.4 eV per atom on average, and a compound carries its elements' errors in proportion.", "In our tests the cohesive energies of Th to Cm missed by up to 1 eV per atom.", "A label such as S1 counts that element's sites, in the structure's order.", "The formation energy is relative to bcc Ba, fcc Th, ω-Zr (lower in r²SCAN+rVV10 than its usual form) and orthorhombic S₈.", "Our list of phases has no other structure of this formula, so none was compared.", "Thorium has no stable isotope, so this crystal is radioactive.", "The gap in r²SCAN+rVV10 is typically 20 to 30% too narrow, by our tests."], "structure": {"cell": {"a": 7.156, "b": 7.404, "c": 12.491, "beta": 124.58}, "sites": [["Ba", "4e", 0.2669, 0.0613, 0.7506], ["Th", "2a", 0, 0, 0], ["Zr", "2d", 0.5, 0, 0.5], ["S", "4e", 0.1764, 0.0169, 0.2597], ["S", "4e", 0.2541, 0.6944, 0.0433], ["S", "4e", 0.3525, 0.2118, 0.0441]], "relaxed_in": "r²SCAN+rVV10", "before_relaxation": {"source": "a calculated one from the Alexandria database", "space_group": "P2_1/c", "cell": {"a": 7.215, "b": 7.466, "c": 12.575, "beta": 124.56}, "sites": [["Ba", "4e", 0.2678, 0.0609, 0.7508], ["Th", "2a", 0, 0, 0], ["Zr", "2d", 0.5, 0, 0.5], ["S", "4e", 0.177, 0.0177, 0.2592], ["S", "4e", 0.2561, 0.6974, 0.0431], ["S", "4e", 0.349, 0.2136, 0.044]]}}, "values": {"formation_energy_eV_per_atom": -2.263, "energy_above_hull_meV_per_atom": 35, "cohesive_energy_eV_per_atom": 5.79, "band_gap_eV": 2.15, "gap_is_direct": false, "least_direct_gap_eV": 2.23, "density_g_per_cm3": 4.82, "volume_Å3_per_atom": 27.25, "magnetic_order": "none", "formation_energy_with_spin_orbit_eV_per_atom": -2.263, "band_gap_with_spin_orbit_eV": 2.12, "least_direct_gap_with_spin_orbit_eV": 2.21, "dimensions_of_bonding": 3, "is_polar": false, "nearest_neighbours_Å": {"Zr–S": 2.55, "Th–S": 2.74, "Ba–S": 3.16}, "neighbours": {"Ba": "8 S at 3.16 to 3.58 Å [1 more S at 4.10 Å]", "Th": "6 S (2 at 2.74, 2 at 2.75 and 2 at 2.76 Å) [ThS₆ octahedron]", "Zr": "6 S (2 at 2.55, 2 at 2.56 and 2 at 2.58 Å) [ZrS₆ octahedron]", "S1": "1 Zr at 2.55 Å, 1 Th at 2.74 Å and 2 Ba at 3.16 and 3.20 Å", "S2": "1 Zr at 2.56 Å, 1 Th at 2.76 Å and 3 Ba (1 at 3.17, 1 at 3.41 and 1 at 3.58 Å)", "S3": "1 Zr at 2.58 Å, 1 Th at 2.75 Å and 3 Ba (1 at 3.19, 1 at 3.41 and 1 at 3.54 Å)"}, "lowest_mixture_of_other_formulas": [{"formula": "Ba3Zr2S7", "space_group": "P4_2/mnm", "share_of_atoms": 0.6, "formation_energy_eV_per_atom": -2.214, "structure_is_from": "the Materials Project"}, {"formula": "BaTh2S5", "space_group": "P2_1/c", "share_of_atoms": 0.4, "formation_energy_eV_per_atom": -2.423, "structure_is_from": "the Materials Project"}], "energy_above_that_mixture_meV_per_atom": 35}, "notes_on_the_results": {"notes": ["Through its 8 S, Ba shares faces with 1 Th and 1 Zr, edges with 4 Ba, 2 Th and 2 Zr, and corners with 6 Ba, 1 Th and 1 Zr. Through its 6 S, Th shares faces with 2 Ba, edges with 4 Ba, and corners with 2 Ba and 6 Zr. Through its 6 S, Zr shares faces with 2 Ba, edges with 4 Ba, and corners with 2 Ba and 6 Th.", "No moments survive from a start with parallel spins.", "The band gap is indirect, from a point near k = (0.46, 0.38, −0.63) to Γ. The least direct gap lies at a point near k = (0.15, 0.1, −0.13). Here k is in the reciprocal axes of the conventional cell."], "on_the_method": {"known_error": "On compounds with a large volume per atom in our tests, it missed measured formation enthalpies by 0.06 eV per atom and volumes by 1.7% on average. Its competing phases and elements may have used any of our builds. Put on one zero, their energies agreed within 0.13 meV per atom in nine of ten, but about one magnetic run in fifty ended in another state."}}, "run_times": {"relaxation_and_ground_state": ["The learned potential PET-MAD, first guess at the structure, which DFT may not use (20 atoms): 18 s on 4 vCPUs (Intel Xeon).", "Our DFT code, r²SCAN+rVV10 single point, 2 runs (20 atoms): 14 s (72 k-points) and 15 s (24 k-points, spin-polarised) on 16 vCPUs (Intel Xeon).", "Our DFT code, r²SCAN+rVV10 single point (20 atoms, 12 k-points): 23 s on 4 vCPUs (Intel Xeon).", "Our DFT code, r²SCAN+rVV10 relaxation (20 atoms, 24 k-points, 5 steps): 15 s on 16 vCPUs (Intel Xeon).", "Our DFT code, r²SCAN+rVV10 single point with band energies, 4 runs (20 atoms, 24 k-points): from 15 s (bands at 30 k-points) to 32 s (bands at 65 k-points) on 16 vCPUs (Intel Xeon), summing to 1.7 min.", "Our DFT code, r²SCAN+rVV10+SOC single point with band energies (20 atoms, 12 k-points, bands at 15 k-points): 22 s on 16 vCPUs (Intel Xeon).", "Together these used 48 vCPU-minutes."]}}